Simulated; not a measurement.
{"formula": "Gd2Au2Sn", "space_group": "P4/mbm", "property": "orbital make-up of the electronic states", "method": {"name": "r²SCAN, with Löwdin's projections of the states", "program": "our DFT code", "known_error": "In our tests on 61 crystals, our DFT code and VASP agreed within 0.05 eV on a centre and 1 point on a share nine times in ten, but another choice of orbitals often changes a share by 10 to 60% of itself, and typically moves a centre by 0.1 eV, or by 0.3 for an early metal's d and 0.7 for a metal's p."}, "notes": ["Our DFT code projects the states on free atoms' orbitals, made orthogonal by Löwdin's method, and our own script averages over energy, so counts and shares are approximate.", "A shell's centre is the mean energy of the middle 80% of its filled states, over all its element's atoms, and its marks are the means around their 10% and 90% points. Its count includes its share of the bonds, so a formally empty shell has one too.", "r²SCAN puts Gd's filled 4f states about 3 eV too high, and its empty ones too low.", "Energies are from the Fermi level, and states are counted down to −12 eV, or −17 for Gd 5d, Sn 5s and Sn 5p. A shell may have gaps between its marks, so its centre is a mean and needn't be a level. Weight in a distant band can pull a mark far out, and the centre too.", "Densities of states are of both spins, and are converged to about 5%, except beside narrow peaks and in dips. Those at the Fermi level are averaged over about 0.1 eV, so beside a steep edge they take in its tail.", "The rest of the states lies in shells that aren't named, such as most elements' outer s, or in no orbital, as between the atoms. Most metals' empty p shells aren't projected on, so their neighbours' counts and shares take in part of that weight.", "The d shell of Gd is wide enough to take in part of the neighbours' states, so its weight in the filled states and at the Fermi level can be too high.", "These states are calculated without spin–orbit coupling, which would split Au 5d, Gd 4f and Sn 5p.", "The remaining notes are on the crystal's structure and ground state.", "r²SCAN can choose the wrong magnetic order in a metal."], "caution": "The crystal's structure or ground state is in some doubt; see the notes after the results.", "structure": {"cell": {"a": 7.917, "c": 3.83}, "sites": [["Gd", "4g", 0.1717, 0.6717, 0], ["Au", "4h", 0.3736, 0.8736, 0.5], ["Sn", "2b", 0, 0, 0.5]], "relaxed_in": "r²SCAN", "starting_structure": "a calculated one from the Materials Project"}, "values": {"filled_shells": {"Gd 5d": {"electrons_per_atom": 2.2, "centre_eV": -2.85, "lower_mark_eV": -6.5, "upper_mark_eV": -0.4}, "Gd 4f": {"electrons_per_atom": 7.1, "centre_eV": -5.77, "lower_mark_eV": -5.9, "upper_mark_eV": -5.5}, "Au 5d": {"electrons_per_atom": 9.5, "centre_eV": -5.3, "lower_mark_eV": -6.2, "upper_mark_eV": -4.3}, "Sn 5s": {"electrons_per_atom": 1.5, "centre_eV": -7.42, "lower_mark_eV": -8.8, "upper_mark_eV": -3.2}, "Sn 5p": {"electrons_per_atom": 2.9, "centre_eV": -2.58, "lower_mark_eV": -5.7, "upper_mark_eV": -0.7}}, "states_at_the_fermi_level_per_eV_per_atom": 0.41, "mean_states_per_eV_per_atom_in_ranges_from_the_fermi_level": {"−1.5 to 0 eV": 0.5, "−0.3 to 0 eV": 0.42, "0 to 0.3 eV": 0.47, "0 to 1.5 eV": 2.21}, "shares_at_the_fermi_level_percent": {"Gd 5d": 50, "Sn 5p": 14, "Gd 4f": 4, "Au 5d": 4, "Sn 5s": 2, "the rest": 26}, "states_at_the_fermi_level_per_eV_per_atom_of_its_element": {"Gd 5d": 0.51, "Gd 4f": 0.043, "Au 5d": 0.04, "Sn 5s": 0.035, "Sn 5p": 0.29}}, "ground_state": {"method": "r²SCAN", "program": "our DFT code", "energy_above_hull_meV_per_atom": 35, "magnetic_order": "antiferromagnetic"}, "notes_on_the_results": {"notes": ["Within 1.5 eV of the Fermi level the density of states, per eV and atom and averaged over about 0.1 eV, is highest (10.26) at +1.35 eV. It stays above half of that from +1.23 to +1.48 eV. Within 1.5 eV of the Fermi level it is lowest (0.39) at −0.10 eV.", "The remaining notes are on the crystal's structure and ground state.", "In its magnetic order, a distortion shifts atoms by up to 0.01 Å, which is averaged out in the structure that is given."]}, "run_times": {"this_property": ["Our DFT code, r²SCAN single point with density of states (20 atoms, 6×6×6 k-mesh, 11×11×11 k-mesh for the density of states, spin-polarised): 3.4 min on 16 vCPUs (AMD EPYC)."]}}